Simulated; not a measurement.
{"formula": "Ca2NiAl3", "space_group": "R-3m", "property": "plasma frequency and Fermi velocity", "method": {"name": "r²SCAN", "program": "The DFT code and BoltzTraP2 26.3.1", "known_error": "In our tests on 28 metals, its plasma frequencies missed the measured ones by 13% in the median and were mostly too high, most of all in the magnets Fe and FeSn, at 1.7 and 2.6 times the measured."}, "notes": ["BoltzTraP2 interpolated the bands from 1313 irreducible k-points. The sums over the Fermi surface are at 300 K, without spin–orbit coupling. The plasma frequency is Drude's, unscreened. All electrons are taken to have one mean free path λ, which isn't calculated. Correlations that make electrons heavier are left out."], "values": {"plasma_frequency_eV": 4.75, "rms_fermi_velocity_1e5_m_per_s": 5.94, "resistivity_times_mean_free_path_1e-16_ohm_m2": 13.6, "lowest_plasma_frequency_eV": 4.48, "highest_plasma_frequency_eV": 4.88, "resistivity_times_mean_free_path_along_best_axis_1e-16_ohm_m2": 13.1, "resistivity_times_mean_free_path_along_worst_axis_1e-16_ohm_m2": 14.6}, "structure": {"cell": {"a": 5.518, "c": 13.208}, "sites": [["Ca", "6c", 0, 0, 0.3739], ["Ni", "3a", 0, 0, 0], ["Al", "9d", 0.5, 0, 0.5]], "relaxed_in": "r²SCAN", "starting_structure": "a calculated one from the Alexandria database"}, "ground_state": {"method": "r²SCAN", "program": "dft", "energy_above_hull_meV_per_atom": 85, "magnetic_order": "none"}, "notes_on_the_results": {"notes": ["The plasma frequency is 4.88 eV in the ab plane and 4.48 along c, with a root mean square of 4.75. On their own k-mesh, these sums have 0.47 states per eV and atom at the Fermi level.", "The resistivity times λ is 13.1 × 10⁻¹⁶ Ω m² in the ab plane and 14.6 along c, with a harmonic mean of 13.6.", "The remaining notes are on the crystal's structure and ground state.", "Another structure of this formula, one from Alexandria in space group P6_3/mmc, lies 49 meV per atom below the crystal."]}, "run_times": {"this_property": ["r²SCAN single point with band energies, 2 runs (6 atoms, 7×7×7 k-mesh): 9 s (bands at 77 k-points) and 11 s (bands at 189 k-points) on 4 vCPUs (Intel Xeon).", "r²SCAN single point with band energies, 5 runs (6 atoms, 7×7×7 k-mesh): from 3 s (bands at 320 k-points) to 15 s (bands at 489 k-points) on 16 vCPUs, summing to 37 s.", "BoltzTraP2, band interpolation and Boltzmann transport, 4 runs (6 atoms, 6 bands): from 5 s (77 irreducible k-points) to 14 s (1,313 irreducible k-points) on 4 vCPUs (AMD EPYC), summing to 33 s.", "Together these used 13 vCPU-minutes."]}}